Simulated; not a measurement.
{"material": "amorphous Fe₈₃P₁₂Co₅", "nominal_atomic_percent": {"Co": 5.0, "Fe": 83.0, "P": 12.0}, "how_its_cells_were_made": "The learned potential PET-OMat-S 1.0 cooled 4 melts of about 100 atoms (starting temperature 1600 to 1700 K) at 17 to 56 K/ps, with its pressure corrected to DFT's, to 45% of their starting temperature, and then to 300 K in a few ps. VASP, in r²SCAN at one k-point, with collinear spin from a ferromagnetic start, then relaxed each glass's atoms and volume at 0 K. So fast a quench leaves more disorder than a real glass has, and the composition may really crystallise or unmix.", "cell": "Number 4 of 4. One cell's values scatter about the glass's.", "atoms_in_the_cell": {"Co": 5, "Fe": 81, "P": 11}, "structure": {"method": "A learned potential's quench, relaxed in r²SCAN by VASP.", "cubic_cell_side_angstrom": 10.506, "positions_angstrom": {"Co": [[2.85, 3.07, 2.6], [8.96, 2.82, 3.98], [4.29, 2.84, 8.5], [6.1, 8.19, 1.06], [5.39, 0.83, 8.82]], "Fe": [[9.43, 7.82, 3.54], [6.86, 9.45, 9.54], [0.52, 4.24, 5.67], [1.16, 8.81, 8.88], [3.31, 7.66, 8.9], [1.47, 6.52, 6.86], [8.16, 6.55, 2.01], [3.6, 3.96, 0.39], [0.48, 2.37, 7.08], [7.59, 1.96, 1.76], [2.38, 9.2, 0.44], [9.36, 6.27, 6.31], [1.56, 0.01, 6.57], [0.04, 9.89, 3.0], [8.0, 5.49, 8.63], [5.86, 7.21, 9.18], [8.44, 0.33, 3.62], [6.87, 3.27, 8.05], [7.9, 8.03, 7.77], [1.55, 8.08, 2.6], [1.99, 0.85, 2.53], [4.71, 3.47, 4.42], [6.9, 4.34, 2.96], [0.27, 10.42, 0.61], [9.32, 9.49, 9.31], [4.95, 5.06, 8.89], [5.06, 6.0, 4.63], [7.32, 0.21, 7.56], [2.39, 5.7, 2.41], [4.03, 7.68, 2.75], [4.33, 1.01, 4.11], [5.61, 2.03, 6.33], [0.25, 4.72, 8.28], [10.15, 8.12, 0.88], [1.5, 6.73, 0.2], [9.97, 2.95, 9.77], [4.99, 2.23, 2.09], [2.76, 7.35, 4.76], [9.46, 5.47, 0.04], [8.96, 3.9, 6.83], [4.62, 8.83, 4.92], [3.14, 10.25, 8.63], [1.96, 3.03, 9.21], [5.76, 2.87, 10.39], [4.12, 6.52, 0.5], [8.26, 1.63, 5.83], [0.75, 3.83, 3.32], [7.44, 6.57, 4.56], [6.46, 6.09, 6.94], [5.23, 8.97, 7.6], [0.85, 0.85, 8.98], [0.02, 6.04, 2.15], [8.25, 9.71, 1.33], [4.02, 0.3, 6.37], [6.77, 8.61, 3.47], [2.51, 9.91, 4.34], [9.18, 5.13, 4.08], [7.02, 4.13, 5.46], [2.38, 2.23, 4.97], [6.48, 5.37, 0.45], [3.48, 1.21, 0.16], [10.0, 1.69, 2.12], [2.77, 4.88, 4.7], [8.06, 7.48, 10.27], [0.16, 1.1, 4.8], [4.56, 4.83, 2.4], [4.1, 9.98, 2.11], [2.49, 5.4, 9.03], [8.62, 9.24, 5.44], [7.9, 1.21, 9.95], [5.88, 0.42, 0.61], [10.13, 6.97, 8.94], [6.65, 2.12, 4.03], [0.74, 6.28, 4.39], [6.4, 10.46, 5.22], [1.05, 4.28, 0.73], [3.96, 6.49, 6.87], [0.57, 8.71, 5.18], [2.62, 4.08, 6.96], [9.09, 4.03, 1.89], [9.81, 10.47, 7.09]], "P": [[8.96, 1.86, 8.03], [2.97, 8.66, 6.71], [5.99, 6.55, 2.55], [7.9, 3.6, 10.48], [4.97, 4.33, 6.62], [4.58, 9.17, 10.18], [6.25, 0.22, 2.82], [6.56, 8.2, 5.88], [10.13, 8.3, 7.18], [1.33, 2.01, 0.64], [2.64, 1.78, 7.4]]}}, "density": {"method": "The volume that VASP's r²SCAN gave after the learned potential's quench.", "known_error": "Against 31 measured amorphous metals it was 3% high on average, and its root-mean-square error in a change was 9%.", "g_per_cm3": 7.39}}